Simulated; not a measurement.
{"formula": "C20H22N2O10S2Zn", "space_group": "C2/m", "property": "spin–orbit splittings at the band edges", "method": {"name": "r²SCAN with spin–orbit coupling", "program": "dft", "known_error": "In our tests on 11 semiconductors with no atom heavier than tellurium, r²SCAN's split-off energies were typically 5% under the measured ones (in Carrier and Wei, arXiv:cond-mat/0403409), while its gaps are usually too narrow, and its spin splittings have had only one test against measurement (Sakano et al., arXiv:1205.3005)."}, "notes": ["The bands, and so the gap, were made self-consistent with spin–orbit coupling, with no atom moved.", "The crystal has an inversion, which with time reversal keeps every level twofold, so no band's spins are split.", "Coordinates of k are in the reciprocal axes of the conventional cell.", "The remaining notes are on the crystal's structure and ground state.", "The gap in r²SCAN+rVV10 is typically 20 to 30% too narrow, by our tests."], "structure": {"cell": {"a": 14.845, "b": 6.912, "c": 11.263, "beta": 109.03}, "sites": [["N", "4i", -0.0007, 0, 0.1851], ["H", "4i", 0.1476, 0, 0.8677], ["H", "4i", 0.1465, 0, 0.2585], ["H", "4i", 0.1535, 0, 0.6543], ["H", "4i", 0.1535, 0, 0.4778], ["H", "4i", 0.3026, 0, 0.4322], ["H", "4i", 0.3259, 0, 0.6594], ["H", "4i", 0.4871, 0, 0.8135], ["H", "8j", 0.1143, 0.313, 0.9909], ["H", "8j", 0.1666, 0.2093, 0.1161], ["Zn", "2a", 0, 0, 0], ["C", "4i", 0.0001, 0, 0.5656], ["C", "4i", 0.0821, 0, 0.7885], ["C", "4i", 0.0812, 0, 0.2815], ["C", "4i", 0.0846, 0, 0.6668], ["C", "4i", 0.0846, 0, 0.4053], ["C", "4i", 0.3737, 0, 0.4996], ["C", "4i", 0.3866, 0, 0.6258], ["C", "4i", 0.443, 0, 0.3253], ["C", "4i", 0.4528, 0, 0.4555], ["C", "4i", 0.4787, 0, 0.7143], ["O", "4i", 0.3453, 0, 0.0878], ["O", "8j", 0.1035, 0.2263, 0.0533], ["O", "8j", 0.2206, 0.3245, 0.7721], ["S", "4i", 0.3282, 0, 0.2091]], "relaxed_in": "r²SCAN+rVV10", "starting_structure": "a measured one from the Crystallography Open Database"}, "values": {"r²SCAN_gap_without_the_coupling_eV": 2.93, "r²SCAN_gap_with_the_coupling_eV": 2.93, "valence_top_at": "Γ", "conduction_bottom_at": "near k = (0, 0.54, 0)", "valence_spin_splitting_meV": 0, "valence_spin_splitting_coefficient_α_eV_Å": 0, "conduction_spin_splitting_meV": 0, "conduction_spin_splitting_coefficient_α_eV_Å": 0}, "ground_state": {"method": "r²SCAN+rVV10", "program": "dft", "energy_above_hull_meV_per_atom": 187, "magnetic_order": "none"}, "notes_on_the_results": {"notes": ["Without the coupling, neither edge is a threefold level that lies clear of the other bands, so no split-off energy is given.", "The remaining notes are on the crystal's structure and ground state.", "Its volume ends 6% smaller and its cell's b ends 7% shorter than in the measured structure from which it began. The calculation leaves out thermal and zero-point expansion."]}, "run_times": {"this_property": ["r²SCAN single point, 2 runs (57 atoms): 8 s (24 k-points) and 13 s (72 k-points) on 16 vCPUs (AMD EPYC).", "r²SCAN single point with band energies, 2 runs (57 atoms, 24 k-points): 13 s (bands at 20 k-points) and 20 s (bands at 61 k-points) on 16 vCPUs (AMD EPYC).", "r²SCAN+SOC single point with band energies (57 atoms, 24 k-points, with a search for the band edges over many further k-points): 32 s on 16 vCPUs (AMD EPYC).", "Together these used 23 vCPU-minutes."]}}